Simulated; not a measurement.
{"formula": "MnRhGe", "space_group": "P-62m", "property": "magnetic moments under pressure", "method": {"name": "r²SCAN, from cells of slightly less and more volume with the shape and atoms relaxed, at 0 K", "program": "dft", "known_error": "In our tests of r²SCAN on three strongly magnetic metals, the net moment's fall with pressure was within 12% of the measured one in two of them, but three times too small in YFe₂, and in 29 crystals whose d ln m/d ln V was 1 or more, another meta-GGA found no magnetic order in half, and typically differed by a factor of two in the rest."}, "notes": ["r²SCAN can give V, Cr or Mn moments that are too large, or that the real metal lacks, and may then make it far too soft. In one test, on ten metals in which a third or more of the atoms were of those elements and had at least 1 μB, three bulk moduli were 24 to 43% below the measured ones, and the rest within 18%.", "The remaining notes are on the crystal's structure and ground state.", "r²SCAN can give a metal moments that are too large, or that the real one lacks, and can choose the wrong order.", "r²SCAN's large moments on Mn made several metals' volumes over 5% too large in our tests."], "structure": {"cell": {"a": 6.509, "c": 3.624}, "sites": [["Mn", "3f", 0.4081, 0, 0], ["Rh", "3g", 0.7433, 0, 0.5], ["Ge", "1a", 0, 0, 0], ["Ge", "2d", "1/3", "2/3", 0.5]], "relaxed_in": "r²SCAN", "starting_structure": "a calculated one from the Materials Project"}, "values": {"log_moment_slope_with_log_volume": 0.32, "hydrostatic_bulk_modulus_GPa": 159}, "ground_state": {"method": "r²SCAN", "program": "dft", "energy_above_hull_meV_per_atom": 0, "magnetic_order": "ferromagnetic"}, "notes_on_the_results": {"notes": ["With 2% less and more volume (steps of 0.02 in ln V), and the shape and atoms relaxed, in the same magnetic order, the pressure changes by +3.33 and −3.02 GPa, which is a bulk modulus of 159 GPa. Each 1% of volume changes a by 0.27% and c by 0.47%.", "The integral of the spin density's size, which is 1.52 μB per atom, changes by −0.65% when squeezed and by +0.64% when stretched, so d ln m/d ln V is 0.32. The net moment changes by −0.011 and +0.012 μB per formula unit."]}, "run_times": {"this_property": ["r²SCAN relaxation in a fixed cell, 5 runs (9 atoms, 896 k-points, spin-polarised): from 28 s (2 steps) to 34 s (4 steps) on 16 vCPUs (AMD EPYC), summing to 2.6 min."]}}